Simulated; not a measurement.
{"formula": "Ca5Pd2In", "space_group": "I4/mcm", "property": "electric field gradients and quadrupole couplings", "method": {"name": "r²SCAN", "program": "our DFT code", "known_error": "In our tests on 74 crystals, 83 quadrupole couplings of various elements lay typically 10% from the measured ones, and within 25% four times in five, though small ones can be far off."}, "notes": ["The gradients are for atoms at rest. Vzz is the tensor's principal value of largest size. A coupling is the size of eQVzz/h, for the isotope's tabulated quadrupole moment Q (Stone, IAEA, INDC(NDS)-0833, 2021). A site's number counts its element's sites in the structure's order.", "Spin–orbit coupling is left out, which can move the gradients at and beside In. In our tests it moved some heavy elements' by next to nothing, and Bi's in Bi₂Se₃ by over half.", "The gradient at Pd is what is left of large parts that cancel. In our repeats of gradients over 0.3 × 10²¹ V/m² that passed our other checks, our DFT code's and VASP's sizes differed by over a quarter at 3 of 36 sites of Pd and 12 of 55 of Pt."], "caution": "Some of these results are doubtful; see the notes after them.", "values": {"sites": {"Ca1": {"Vzz_1e21_V_per_m2": 1.28, "asymmetry": 0.0, "isotope": "43Ca", "quadrupole_coupling_size_MHz": 1.26, "highest_NQR_line_MHz": 0.27}, "Ca2": {"Vzz_1e21_V_per_m2": 1.03, "asymmetry": 0.14, "isotope": "43Ca", "quadrupole_coupling_size_MHz": 1.02, "highest_NQR_line_MHz": 0.218}, "Pd": {"Vzz_1e21_V_per_m2": -6.92, "asymmetry": 0.01, "isotope": "105Pd", "quadrupole_coupling_size_MHz": 110, "highest_NQR_line_MHz": 33.1}, "In": {"Vzz_1e21_V_per_m2": 1.06, "asymmetry": 0.0, "Vzz_axis": "along c (towards a neighbouring Ca)", "isotope": "115In", "quadrupole_coupling_size_MHz": 19.8, "highest_NQR_line_MHz": 3.3}}}, "structure": {"cell": {"a": 7.904, "c": 14.469}, "sites": [["Ca", "4c", 0, 0, 0], ["Ca", "16l", 0.1694, 0.6694, 0.1363], ["Pd", "8h", 0.3762, 0.8762, 0], ["In", "4a", 0, 0, 0.25]], "relaxed_in": "r²SCAN", "starting_structure": "a calculated one from the Alexandria database"}, "ground_state": {"method": "r²SCAN", "program": "our DFT code", "energy_above_hull_meV_per_atom": 0, "magnetic_order": "none"}, "notes_on_the_results": {"notes": ["By Löwdin's projections, In's p orbital along the axis of Vzz holds 1.00 electrons, and the two across it 1.04 each on average. These counts move charge from anions to cations, so they compare only between sites with like neighbours, and to about 0.03 electron. In our tests an imbalance of under 0.2 electron followed the gradient poorly.", "At Ca1, Ca2 and Pd, a coarser mesh of k-points may change the gradient by up to a quarter, or by 0.04 × 10²¹ V/m² where it is small."]}, "run_times": {"this_property": ["Our DFT code, r²SCAN single point with electric field gradients (16 atoms, 432 k-points): 15 s on 16 vCPUs (AMD EPYC).", "Our DFT code, r²SCAN single point with electric field gradients (16 atoms, 200 k-points): 25 s on 4 vCPUs (AMD EPYC).", "Our DFT code, r²SCAN single point (16 atoms, 200 k-points): 45 s on 4 vCPUs (AMD EPYC).", "Together these used 8.7 vCPU-minutes."]}}